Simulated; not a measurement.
{"molecule": "AsH(iPr)", "what": "The cross section and rate for the ionisation of hydrido(isopropyl)arsenic by electrons, with its polarisability, in the gas", "formula": "C3H8As", "ligands": {"iPr": "isopropyl"}, "about": "Each species is calculated as one molecule in vacuum, in its lowest form found. Molecules are chosen to fill series, and some have never been made.", "series": ["The ions of MH(iPr), in the gas", "The ions of AsHX, in the gas"], "method": {"structure": "The lowest form found of the neutral, a doublet, from starts that the learned potential OrbMol-v2 proposed. It was relaxed in ωB97X-D3(BJ), in PySCF.", "cross_section": "The binary-encounter-Bethe (BEB) model of Kim and Rudd (Phys. Rev. A 50, 3954), a formula with no fitted constant, on the binding and kinetic energies of Hartree–Fock orbitals from PySCF 2.15.1. Those are in def2-TZVP. The level with the largest share (96%) of the orbital that ωB97X-D3(BJ)'s ion lacks is moved to ωB97M-V's vertical ionisation energy, as is any that lies above that, and the others keep Hartree–Fock's energies, which are often too deep. The rates depend strongly on those levels, so they're rougher than the peak. It's the total over all the ions that a collision gives, but leaves out excitation followed by autoionisation. Orbitals of like energies are listed together. Atoms beyond Ne have that basis uncontracted, and SBKJC core potentials, after Huo and Kim (Chem. Phys. Lett. 319, 576). Ionisation from those cores is left out.", "on_G₀W₀'s_levels": "The same sum, on ωB97X-D3(BJ)'s orbitals in that basis, with their binding energies from PySCF's G₀W₀ (density-fitted, by analytic continuation), and with no level moved. Each estimates a band of the photoelectron spectrum, without spin–orbit coupling, though beyond about 20 eV a real band often breaks up into satellites. Levels that DFT puts deeper than 40 eV only keep DFT's energies, and are marked so. A level's make-up is Löwdin's, in the free atoms' orbitals. Each spin has levels of its own, which only roughly stand for the ion's multiplets.", "dipole_and_polarisability": "ωB97M-V without its VV10 term, in PySCF, with all electrons in x2c-TZVPPall and diffuse functions. The polarisability is the electronic part alone, from the dipole in small static fields."}, "checks_against_measurements": ["On 13 measured peak cross sections of main-group molecules (etchants, CO2 and halides of Si, Ga, Ge and Sn), BEB on Hartree–Fock's levels is off by a mean of 1.54 Å² (20.6%), and it misses the limits that were set beforehand (20% in values, 50% in their differences, and 85% of those with the right sign). Its mean signed error is -9.8%, and its largest is 3.71 Å². Its differences between related molecules are 38% off, and 10 of the 11 that are clearly not zero have the right sign. On those 13, BEB on G₀W₀'s levels is off by 22.7%, and misses the limits too. On 7 more (alcohols, oxides of nitrogen and C2H2), which are too few to judge, the two are off by 12.5% and 20.6%, or 16.1% and 19.5% with a rough value for SiMe4.", "The rates, and the cross sections away from the peak, aren't checked.", "On 240 measured photoelectron bands up to 20 eV, of 50 small closed-shell molecules with no metal (matched in order), G₀W₀ is off by a mean of 0.24 eV (1.6%) and at most 1.0 eV, which passes the limit of 3% that was set beforehand. On 58 measured first bands of closed shells, many with heavy atoms, G₀W₀ is off by a mean of 0.15 eV (1.3%) and at most 0.5 eV, which passes the limit of 3% that was set beforehand. Radicals' aren't checked.", "On 16 measured polarisabilities (of hydrides, halides, three metallocenes and OsO4), ωB97M-V is off by a mean of 0.31 Å³ (3.6%), which passes the limit of 6% that was set beforehand, as do its trends. It had no case like this one, so this counts as unchecked."], "vertical_ionisation_energy_eV": {"ωB97M-V": 8.3, "PBE0-D3(BJ)": 8.39, "r²SCAN-D4": 8.5, "B2GP-PLYP-D3(BJ)": 8.32, "CCSD(T)": 8.36}, "Hartree–Fock_orbitals_[binding_eV,kinetic_eV,electrons]": [[9.0, 15.3, 1, "moved to the ionisation energy"], [9.7, 20.6, 1], [10.1, 21.9, 1], [11.9, 20.1, 2], [13.3, 33.4, 2], [13.4, 28.8, 2], [14.7, 27.0, 2], [15.4, 27.8, 2], [15.9, 23.5, 2], [16.9, 25.4, 2], [19.6, 18.6, 1], [20.5, 24.8, 1], [22.4, 27.7, 1], [23.1, 20.9, 1], [25.5, 35.0, 2], [29.1, 33.4, 2], [305.5, 435.9, 6]], "BEB_cross_section_Å²": {"10 eV": 0.292, "12 eV": 0.931, "15 eV": 2.3, "20 eV": 5.13, "30 eV": 9.11, "50 eV": 12.1, "70 eV": 12.5, "100 eV": 11.9, "200 eV": 9.12, "500 eV": 5.2, "1000 eV": 3.12}, "its_peak": {"eV": 67, "Å²": 12.5}, "BEB_rate_coefficient_for_Maxwellian_electrons_m³_per_s": {"kT = 2 eV": {"value": 5e-16, "with_the_methods'_highest_and_lowest_ionisation_energies": [4.6e-16, 5e-16]}, "kT = 3 eV": {"value": 3.4e-15, "with_the_methods'_highest_and_lowest_ionisation_energies": [3.2e-15, 3.4e-15]}, "kT = 5 eV": {"value": 2e-14, "with_the_methods'_highest_and_lowest_ionisation_energies": [1.9e-14, 2e-14]}, "kT = 10 eV": {"value": 9.4e-14, "with_the_methods'_highest_and_lowest_ionisation_energies": [9.3e-14, 9.4e-14]}}, "on_G₀W₀'s_levels": {"G₀W₀_levels_[binding_eV,kinetic_eV,electrons,make-up]": [[8.5, 15.6, 1, "95% As 4p"], [9.6, 22.1, 1, "52% As 4p, 25% C 2p"], [9.9, 22.9, 1, "50% As 4p, 28% C 2p"], [11.5, 21.1, 2, "42% H 1s, 30% As 4p"], [12.5, 33.9, 2, "72% C 2p, 24% H 1s"], [12.7, 28.4, 2, "54% C 2p, 36% H 1s"], [13.9, 27.5, 2, "59% C 2p, 38% H 1s"], [14.4, 28.5, 2, "70% C 2p, 26% H 1s"], [15.0, 23.9, 2, "54% C 2p, 30% H 1s"], [15.7, 25.9, 2, "66% C 2p, 25% H 1s"], [18.1, 23.0, 1, "30% C 2p, 28% H 1s"], [18.5, 27.2, 1, "30% H 1s, 29% C 2p"], [20.0, 24.0, 1, "29% As 4s, 24% C 2p"], [20.4, 19.8, 1, "42% As 4s, 21% C 2p"], [22.6, 35.9, 2, "48% C 2s, 34% H 1s"], [25.2, 33.7, 2, "62% C 2s, 22% H 1s"], [279.6, 435.5, 6, "99% C 1s", "DFT's"]], "BEB_cross_section_Å²": {"10 eV": 0.267, "12 eV": 0.955, "15 eV": 2.59, "20 eV": 5.78, "30 eV": 10.2, "50 eV": 13.3, "70 eV": 13.6, "100 eV": 12.9, "200 eV": 9.82, "500 eV": 5.58, "1000 eV": 3.34}, "its_peak": {"eV": 66, "Å²": 13.6}, "BEB_rate_coefficient_for_Maxwellian_electrons_m³_per_s": {"kT = 2 eV": 5.2e-16, "kT = 3 eV": 3.7e-15, "kT = 5 eV": 2.2e-14, "kT = 10 eV": 1e-13}, "agreement": "Its first level, at 8.49 eV, is 2% above ωB97M-V's vertical ionisation energy without its spin–orbit shift. Its peak is 9% above that on Hartree–Fock's levels, and its rate at kT = 3 eV is 8% above theirs."}, "in_ωB97M-V": {"dipole_moment_D": 1.14, "mean_polarisability_Å³": 10.7}, "atoms_in_ωB97X-D3(BJ)_Å": "As 0.000 0.000 0.000; H 0.053 1.525 0.017; C 1.637 0.484 -2.338; C 1.717 -0.165 -0.957; C 2.862 0.414 -0.129; H 0.827 0.065 -2.940; H 2.575 0.336 -2.885; H 1.468 1.561 -2.249; H 1.870 -1.242 -1.077; H 3.819 0.265 -0.642; H 2.931 -0.055 0.856; H 2.726 1.489 0.019", "run_times": ["ωB97X-D3(BJ) relaxations of a neutral species, with its vibrations, and its single points in four functionals and with spin–orbit coupling, and its ions at that structure, its Hartree–Fock orbitals and its dipole in small fields, in PySCF (12 atoms): 897 s on 4 vCPUs (AMD EPYC).", "ωB97X-D3(BJ) single points of a neutral and its cation, with the neutral's Hartree–Fock orbitals and G0W0 levels, in PySCF (12 atoms): 67 s on 4 vCPUs (AMD EPYC)."]}